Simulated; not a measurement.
{"formula": "Sn6Br5Cl7", "space_group": "Amm2", "property": "Mössbauer parameters", "of": {"nucleus": "119Sn"}, "method": {"name": "r²SCAN+rVV10", "program": "dft", "known_error": "In our tests its isomer shifts missed 27 measured ones by 0.12 mm/s on average, and its splittings were typically a quarter off, and too large for tin(II)."}, "notes": ["The parameters are for atoms at rest. Velocities are for the γ ray of 23.87 keV. The splitting has the sign of eQVzz, for the excited level's tabulated quadrupole moment Q of −132 mb (Stone, IAEA, INDC(NDS)-0833, 2021). A site's number counts its element's sites in the structure's order.", "The isomer shift is against CaSnO₃ or SnO₂, from the density at the nucleus by a straight line that is fitted to the measured shifts of 27 sites. How well it ranks similar crystals hasn't been tested.", "Spin–orbit coupling is left out, which can move the gradients at and beside Sn. In our tests it moved some heavy elements' by next to nothing, and Bi's in Bi₂Se₃ by over half.", "The remaining notes are on the crystal's structure and ground state.", "The gap of a halide in r²SCAN+rVV10 is typically 25 to 35% too narrow, by our tests."], "values": {"sites": {"Sn1": {"isomer_shift_mm_per_s": 4.19, "quadrupole_splitting_mm_per_s": 0.73, "Vzz_1e21_V_per_m2": -8.1, "asymmetry": 0.76, "Vzz_axis": "along c (towards a neighbouring Cl)"}, "Sn2": {"isomer_shift_mm_per_s": 4.12, "quadrupole_splitting_mm_per_s": -0.38, "Vzz_1e21_V_per_m2": 4.36, "asymmetry": 0.56, "Vzz_axis": "along b (towards a neighbouring Cl)"}, "Sn3": {"isomer_shift_mm_per_s": 4.19, "quadrupole_splitting_mm_per_s": -0.28, "Vzz_1e21_V_per_m2": 3.33, "asymmetry": 0.4, "Vzz_axis": "along b (towards a neighbouring Cl)"}, "Sn4": {"isomer_shift_mm_per_s": 4.29, "quadrupole_splitting_mm_per_s": -0.41, "Vzz_1e21_V_per_m2": 4.75, "asymmetry": 0.44, "Vzz_axis": "along b"}}, "mean_isomer_shift_mm_per_s": 4.21}, "structure": {"cell": {"a": 13.186, "b": 9.206, "c": 9.817}, "sites": [["Sn", "2a", 0, 0, 0], ["Sn", "2b", 0.5, 0, 0.4929], ["Sn", "4c", 0.1635, 0, 0.4782], ["Sn", "4c", 0.3327, 0, 0.986], ["Br", "2a", 0, 0, 0.6694], ["Br", "4c", 0.3087, 0, 0.6905], ["Br", "4c", 0.3515, 0, 0.2872], ["Cl", "2a", 0, 0, 0.2641], ["Cl", "4e", 0.5, 0.196, 0.9637], ["Cl", "8f", 0.1673, 0.1964, 1.0092]], "relaxed_in": "r²SCAN+rVV10", "starting_structure": "a calculated one from the Alexandria database"}, "ground_state": {"method": "r²SCAN+rVV10", "program": "dft", "energy_above_hull_meV_per_atom": 84, "magnetic_order": "none"}, "notes_on_the_results": {"notes": ["By Löwdin's projections, Sn1's valence shell holds 1.93 s and 1.32 p electrons, of which the p orbital along the axis of Vzz holds 0.48 electrons, and the two across it 0.42 each on average; Sn2's valence shell holds 1.93 s and 1.41 p electrons, of which the p orbital along the axis of Vzz holds 0.44 electrons, and the two across it 0.49 each on average; Sn4's valence shell holds 1.95 s and 1.33 p electrons, of which the p orbital along the axis of Vzz holds 0.40 electrons, and the two across it 0.46 each on average. These counts move charge from anions to cations, so they compare only between sites with like neighbours, and to about 0.03 electron. In our tests an imbalance of under 0.2 electron followed the gradient poorly. In a few test crystals an s electron was worth about +3.6 mm/s of shift, and a p electron −0.4."]}, "run_times": {"this_property": ["r²SCAN+rVV10 single point with electric field gradients (18 atoms, 64 k-points): 21 s on 16 vCPUs (Intel Xeon).", "r²SCAN+rVV10 single point (18 atoms, 64 k-points): 37 s on 16 vCPUs (Intel Xeon).", "Together these used 15 vCPU-minutes."]}}